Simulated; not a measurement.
{"formula": "Bi2CdF12", "space_group": "P-1", "property": "refractive index and optical absorption", "method": {"name": "r²SCAN+rVV10 by independent particles, moved to HSE06's gap, without excitons, local fields, phonons or spin–orbit coupling", "program": "dft", "known_error": "In our tests on 54 crystals with direct gaps over 1.2 eV, it missed the refractive index measured below the gap by 3% on average, while Abbe numbers were about a quarter too high, and absorption near the edge was often only half the measured."}, "notes": ["Local fields would lower the index and the absorption most for light polarised perpendicular to its layers. In our tests on four layered semiconductors, that index less the one within the layers was 0.2 to 0.6 too high, so a large birefringence may be half the real one, and a small one many times too small or of the wrong sign. If p, d or f levels of Bi form a band edge, spin–orbit coupling mixes them, which can brighten a weak or forbidden transition, though not one that parity forbids, and can shrink the spread between polarisations.", "The onsets rest on HSE06's gap, which is too narrow in such halides, and leave out excitons, which lower a real edge and so take back part of that error. In our tests on five, that gap lay from 1.5 eV under the measured edge of absorption to 0.3 above it.", "The remaining notes are on the crystal's structure and ground state.", "The gap of a halide in r²SCAN+rVV10 is typically 25 to 35% too narrow, by our tests."], "values": {"refractive_index_at_long_wavelengths": 1.61, "electronic_permittivity": 2.61, "refractive_index_at_589_nm": 1.64, "refractive_index_at_589_nm_by_polarisation": {"at 43° from c": 1.63, "at 40° from b": 1.64, "at 41° from a": 1.65}, "birefringence_at_long_wavelengths": 0.019, "birefringence_at_589_nm": 0.02, "abbe_number": 32, "onset_of_direct_absorption_at_1_per_μm_eV": 4.59, "onset_above_band_gap_eV": 0.1, "onset_of_direct_absorption_at_10_per_μm_eV": 5.03, "direct_absorption_at_589_nm_per_μm": 0, "efficiency_of_an_ideal_solar_cell_0.5_μm_thick_by_direct_absorption_percent": 0.0}, "structure": {"cell": {"a": 5.048, "b": 5.656, "c": 8.751, "alpha": 104.65, "beta": 90.95, "gamma": 116.13}, "sites": [["Bi", "2i", 0.2263, 0.475, 0.7188], ["Cd", "1a", 0, 0, 0], ["F", "2i", 0.1873, 0.7361, 0.6181], ["F", "2i", 0.2032, 0.7582, 0.2856], ["F", "2i", 0.2184, 0.7298, 0.9328], ["F", "2i", 0.2933, 0.2643, 0.8625], ["F", "2i", 0.2987, 0.2447, 0.5323], ["F", "2i", 0.3238, 0.2801, 0.2184]], "relaxed_in": "r²SCAN+rVV10", "starting_structure": "a guess, made by putting other elements into another crystal's structure, and relaxing or resizing it with learned potentials"}, "ground_state": {"method": "r²SCAN+rVV10", "program": "dft", "energy_above_hull_meV_per_atom": 0, "magnetic_order": "none"}, "notes_on_the_results": {"notes": ["Every transition is moved up by 1.42 eV, which makes the least direct gap 4.53 eV, as in HSE06. The band gap in HSE06 is 4.49 eV, and without phonons nothing is absorbed between the two.", "The transition across r²SCAN+rVV10's least direct gap, at Γ, is weak: its Kane energy 2|p|²/m is 0.37 eV, as a mean over polarisations. That is summed over the 2 transitions within about 0.03 eV of the lowest. No transition at that point up to 3.0 eV higher has a mean Kane energy of 1 eV.", "Some polarisation reaches 1 per μm at 4.53 eV, and at 4.65 eV all of them do, a spread of 0.12 eV. The first polarisation lies at 49° from a and the last at 42° from c, 87° apart.", "Up to 12 eV, the mean ε₂, smoothed by 0.1 eV, has peaks of 2.0 at 5.6 eV, 2.8 at 8.2 eV, 3.5 at 8.8 eV and 0.92 at 10.4 eV."]}, "run_times": {"this_property": ["HSE06 single point with band energies (15 atoms, 24 k-points, bands at 8 k-points): 15 s on 16 vCPUs (AMD EPYC).", "r²SCAN+rVV10 single point with independent-particle optics (15 atoms, 90 k-points, 113 bands, k·p interpolation between the k-points): 42 s on 16 vCPUs (Intel Xeon).", "r²SCAN+rVV10 single point with independent-particle optics (15 atoms, 90 k-points, 1 k-point for the optics, 25 empty bands): 19 s on 16 vCPUs (Intel Xeon).", "Together these used 20 vCPU-minutes."]}}